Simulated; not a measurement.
{"formula": "Ca3Au2Sn2", "space_group": "C2/m", "property": "electric field gradients and quadrupole couplings", "method": {"name": "r²SCAN", "program": "dft", "known_error": "These runs use's own PAW data, which differ from the ground state's."}, "notes": ["The gradients are for atoms at rest. Vzz is the tensor's principal value of largest size. A coupling is the size of eQVzz/h, for the isotope's tabulated quadrupole moment Q (Stone, IAEA, INDC(NDS)-0833, 2021). A site's number counts its element's sites in the structure's order.", "Spin–orbit coupling is left out, which can move the gradients at and beside Au and Sn. In our tests it moved some heavy elements' by next to nothing, and Bi's in Bi₂Se₃ by over half."], "caution": "Some of these results are doubtful; see the notes after them.", "values": {"sites": {"Ca1": {"Vzz_1e21_V_per_m2": 1.45, "asymmetry": 0.68, "isotope": "43Ca", "quadrupole_coupling_size_MHz": 1.43, "highest_NQR_line_MHz": 0.291}, "Ca2": {"Vzz_1e21_V_per_m2": -0.71, "asymmetry": 0.61, "isotope": "43Ca", "quadrupole_coupling_size_MHz": 0.703, "highest_NQR_line_MHz": 0.145}, "Au": {"Vzz_1e21_V_per_m2": 43.8, "asymmetry": 0.43, "Vzz_axis": "at 84° to its shortest bond (to Sn)", "isotope": "197Au", "quadrupole_coupling_size_MHz": 579, "highest_NQR_line_MHz": 298}, "Sn": {"Vzz_1e21_V_per_m2": 13.6, "asymmetry": 0.2}}}, "structure": {"cell": {"a": 11.4, "b": 4.549, "c": 7.641, "beta": 107.49}, "sites": [["Ca", "2a", 0, 0, 0], ["Ca", "4i", 0.1716, 0, 0.6532], ["Au", "4i", 0.3203, 0, 0.0686], ["Sn", "4i", 0.4542, 0, 0.6575]], "relaxed_in": "r²SCAN", "starting_structure": "a calculated one from the Alexandria database"}, "ground_state": {"method": "r²SCAN", "program": "dft", "energy_above_hull_meV_per_atom": 40, "magnetic_order": "none"}, "notes_on_the_results": {"notes": ["By Löwdin's projections in the DFT code, Au's d orbitals hold 9.70 electrons, and dxy + dx²−y² − (dxz + dyz)/2 − dz² is −0.03, with z along the axis of Vzz. These counts move charge from anions to cations, so they compare only between sites with like neighbours, and to about 0.03 electron. A positive imbalance makes Vzz more positive, but uneven p orbitals, which aren't counted, often outweigh it.", "The gradient at Au is less sure than the known error says. Those of linear gold(I) were 11 to 38% too small, and those of square-planar gold(III) up to 1.9 mm/s off, most of all where the measured one is near zero.", "At Ca1, Ca2 and Sn, a coarser mesh of k-points may change the gradient by up to a quarter, or by 0.04 × 10²¹ V/m² where it is small."]}, "run_times": {"this_property": ["r²SCAN single point with electric field gradients (7 atoms, 2,160 k-points): 54 s on 16 vCPUs (Intel Xeon).", "r²SCAN single point with electric field gradients on a coarser k-mesh as a check (7 atoms, 960 k-points): 3.3 min on 4 vCPUs (Intel Xeon).", "r²SCAN single point (7 atoms, 576 k-points): 14 s on 16 vCPUs (AMD EPYC).", "Together these used 31 vCPU-minutes."]}}